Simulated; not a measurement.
{"formula": "DyCo4B4", "space_group": "P4_2/nmc", "property": "relaxed structure and formation energy", "method": {"name": "r²SCAN", "program": "our DFT code", "known_error": "On magnetic metals in our tests, it missed measured formation enthalpies by 0.08 eV per atom and volumes by 2% on average. Its competing phases and elements may have used one too. Put on one zero, their energies agreed within 0.13 meV per atom in nine of ten, but about one magnetic run in fifty ended in another state."}, "notes": ["A learned potential took the relaxation's first steps, and DFT finished it. No distortion of lower symmetry was looked for, except any that an order of spins or orbitals brings, so the crystal may be unstable against one.", "The hull is built from a list of measured and predicted phases of these elements, in the same method. Most of those were relaxed by a learned potential and then loosely by DFT, which in a few left the potential's cell as it was.", "The states at the Fermi level are averaged over about 0.1 eV.", "The formation energy is relative to hcp Dy (taken without spin, though weak 5d moments would lower it by about 20 meV per atom), ferromagnetic fcc Co (lower in r²SCAN than its usual form) and α-rhombohedral B.", "A real form can lie above another if it is made at high pressure or temperature. DFT can also misrank two forms, as r²SCAN puts rutile above anatase, and hcp Co above bcc.", "Dy is calculated as trivalent, with its 4f electrons held in the core, so their moment and levels are left out. Its PAW file is pslibrary's, regenerated with an added f projector that was set by agreement with VASP.", "Holding 4f in the core leaves false steps in formation energy from one lanthanide to the next. The energy above the hull mostly cancels these steps. r²SCAN puts the magnetic metals Cr, Fe and Co too low in energy beside many of their compounds, so one that has been made can seem unstable, most of all where that element is among its competing phases. In our tests, the formation energies of CoSb, Co₂P, Zr₂Co, HfCo₂, FeGe, FeSi and Cr₃Si lay about 0.1 to 0.2 eV per atom above measured ones, but those of Pt's alloys with Cr or Fe (CrPt₃, FePt, FePt₃ and Fe₃Pt) lay about as far below. A frozen 4f shell overstates the lanthanides' contraction. In our r²SCAN tests against measured cells, insulators' volumes were typically 2% too large with Pr or Nd and 1 to 2% too small with Dy to Tm, against 0.5% too large with Y, La or Lu.", "r²SCAN can give a metal moments that are too large, or that the real one lacks, and can choose the wrong order."], "caution": "Some of these results are doubtful; see the notes after them.", "values": {"formation_energy_eV_per_atom": -0.44, "energy_above_hull_meV_per_atom": 11, "band_gap_eV": 0.0, "states_at_fermi_level_per_eV_per_atom": 0.38, "unenhanced_sommerfeld_coefficient_mJ_per_K2_per_mol_of_atoms": 0.89, "density_g_per_cm3": 8.51, "volume_Å3_per_atom": 9.57, "magnetic_order_without_4f_moments": "antiferromagnetic", "kind_of_order_is_decided_in_this_method": false, "net_moment_without_4f_moments_μB_per_formula_unit": 0.0, "dimensions_of_bonding": 3, "is_polar": false, "nearest_neighbours_Å": {"B–B": 1.75, "Co–B": 2.04, "Dy–Co": 2.81}, "neighbours": {"Dy": "12 Co (4 at 2.81 and 8 at 2.95 Å) and 12 B (4 at 2.86 and 8 at 2.87 Å)", "Co": "5 B (2 at 2.04, 1 at 2.07 and 2 at 2.10 Å), 4 Co (1 at 2.45 and 3 at 2.54 Å) and 3 Dy (1 at 2.81 and 2 at 2.95 Å)", "B": "1 B at 1.75 Å, 5 Co (2 at 2.04, 1 at 2.07 and 2 at 2.10 Å) and 3 Dy (1 at 2.86 and 2 at 2.87 Å)"}, "lowest_mixture_of_other_formulas": [{"formula": "DyCo2B2", "space_group": "I4/mmm", "share_of_atoms": 0.556, "formation_energy_eV_per_atom": -0.544, "structure_is_from": "the Materials Project"}, {"formula": "CoB", "space_group": "Pnma", "share_of_atoms": 0.444, "formation_energy_eV_per_atom": -0.287, "structure_is_from": "the Materials Project"}], "energy_above_that_mixture_meV_per_atom": -11}, "structure": {"origin_choice": 2, "cell": {"a": 4.99, "c": 6.92}, "sites": [["Dy", "2a", 0.75, 0.25, 0.75], ["Co", "8g", 0.25, 0.5043, 0.6156], ["B", "8g", 0.25, 0.0744, 0.9097]], "relaxed_in": "r²SCAN", "before_relaxation": {"source": "a calculated one from the Materials Project", "space_group": "P4_2/nmc", "origin_choice": 2, "cell": {"a": 5.002, "c": 6.98}, "sites": [["Dy", "2a", 0.75, 0.25, 0.75], ["Co", "8g", 0.25, 0.5041, 0.6123], ["B", "8g", 0.25, 0.0754, 0.9073]]}}, "notes_on_the_results": {"notes": ["The crystal lies 11 meV per atom above another structure of this formula, one built by analogy with a form of SmCo₄B₄, in space group P4_2/n. That structure has a formation energy of −0.452 eV per atom and 10.0 Å³ per atom, and is listed with 18 atoms in its primitive cell. On its own mesh of k-points, that structure's gap is zero in r²SCAN.", "The relaxed crystal is itself among the listed phases, one from the Materials Project, and the Materials Project or the COD lists a sample in its space group.", "The magnetic order is undecided, since the lowest states are too close to rank with confidence.", "In its magnetic order, a distortion strains the crystal by up to 0.5% and shifts atoms by up to 0.05 Å, which is averaged out in the structure that is given."]}, "run_times": {"relaxation_and_ground_state": ["The learned potential PET-OMat, first guess at the structure, which DFT may not use (18 atoms): 7 s on 4 vCPUs (AMD EPYC).", "Our DFT code, r²SCAN single point, 5 runs (18 atoms): from 11 s (256 k-points, light settings) to 56 s (256 k-points, spin-polarised, light settings) on 4 vCPUs (AMD EPYC), summing to 2.2 min.", "Our DFT code, r²SCAN single point, 11 runs (spin-polarised): from 15 s (18 atoms, 490 k-points) to 72 s (36 atoms, 256 k-points) on 16 vCPUs (AMD EPYC), summing to 6.9 min.", "Our DFT code, r²SCAN relaxation, 4 runs (spin-polarised): from 18 s (18 atoms, 216 k-points, 7 steps) to 66 s (36 atoms, 120 k-points, 7 steps) on 16 vCPUs (AMD EPYC), summing to 2.8 min.", "Our DFT code, r²SCAN single point, 7 runs (spin-polarised, light settings): from 28 s to 86 s (both of those: 18 atoms, 256 k-points) on 16 vCPUs (AMD EPYC), summing to 6.9 min.", "Our DFT code, r²SCAN single point with band energies (36 atoms, 256 k-points, bands at 200 k-points, spin-polarised): 2.7 min on 16 vCPUs (AMD EPYC).", "Together these used 5.3 vCPU-hours."]}}